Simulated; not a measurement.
{"material": "amorphous Ga₃₄In₃₄Sn₃₂ oxide", "family": "amorphous oxide semiconductors", "design": {"base": "Sn", "second": "Ga", "second_percent": 34, "third": "In", "third_percent": 34, "fourth": null, "fourth_percent": 0}, "nominal_atomic_percent": {"Ga": 12.78, "In": 12.78, "O": 62.41, "Sn": 12.03}, "method": "One cell of this glass, which learned potentials quenched from the melt and DFT then relaxed. One cell's values scatter about the glass's. Springs kept the hot anions from pairing. So fast a quench leaves more disorder than a real glass has, and the composition may really crystallise or unmix. VASP then calculated the cells in r²SCAN+rVV10 at one k-point, without spin. A cell counts as relaxed if no force is over 0.15 eV/Å. A learned potential proposes how the ions follow a strain or a field, and directions in which it slides are pinned. That can leave one cell's modulus a fifth too high. The moduli are Voigt's averages, an upper bound. Neighbours are counted within 1.32 times the cation's usual distance to its three nearest anions, and their means are over the cations. The mean bond length averages each kind of bond's median. The formation energy is from the elements' crystals and molecules, whose runs had their own cutoff and k-meshes, with no correction. The electrons' responses are plain r²SCAN's. ε∞ is from our DFT code, by perturbation theory on a 3×3×3 mesh, with the cells as VASP had relaxed them. The ions' part of κ is VASP's, with Born charges from a finite field at one k-point. The spectrum is VASP's, of independent electrons on a 3×3×3 mesh, with the empty bands raised by HSE06's shift. Tauc's line is fitted where α is 30,000 to 200,000 per cm, and no gap is given where it ends well below the cells' lowest transitions. The index is at 633 nm, from our DFT code's ε∞, with that spectrum's dispersion.", "check_against_measurements": {"summary": "Against measurements on dense films and bulk glasses of oxides and oxynitrides, this method's mean error, and its root-mean-square error in a change, were: density 1% low and 5% (45 cases); Young's modulus 18% low and 21% (29 cases); index 1% high and 3% (34 cases); dielectric constant κ 3% low and 37% (76 cases); Tauc gap 13% low and 23% (31 cases, and 1 with no value). Over amorphous materials of all sorts, they were 1% high and 2% for 50 bond lengths, and 1% high and 13% for 53 coordination numbers. No formation energy or thermal conductivity was compared. Those cases had ε∞ from VASP's finite field at one k-point, so the index and κ with our DFT code's ε∞ haven't been compared with measurements.", "properties": {"density": {"bar": "met", "least_change_taken_as_resolved": "12%"}, "Young's modulus": {"bar": "missed, with an error in a change of 21% (23% among films), against a bar of 11% and 64% for predicting no change", "least_change_taken_as_resolved": "26%"}, "refractive index": {"bar": "missed, with an error in a change of 4.1% among films, against a bar of 3.5% and 19% for predicting no change", "least_change_taken_as_resolved": "7%"}, "dielectric constant κ": {"bar": "missed, with an error in a change of 37% (45% among films), against a bar of 15% and 90% for predicting no change", "least_change_taken_as_resolved": "57%"}, "mean bond length": {"bar": "missed, with an error in a change of 2.7% among films, against a bar of 2% and 22% for predicting no change", "least_change_taken_as_resolved": "4%"}, "mean coordination number": {"bar": "missed, with an error in a change of 13% (15% among films), against a bar of 10% and 69% for predicting no change", "least_change_taken_as_resolved": "17%"}}}, "atoms_in_the_cell": {"Ga": 13, "In": 13, "O": 63, "Sn": 12}, "density_g_per_cm3": 6.413, "youngs_modulus_gpa": 125.015, "mean_coordination": 5.474, "mean_bond_length_angstrom": 2.051, "formation_energy_ev_per_atom": -1.856, "static_dielectric_constant": 14.844, "refractive_index": 2.102, "bulk_modulus_gpa": 113.935, "shear_modulus_gpa": 47.457, "electronic_dielectric_constant": 4.212, "hse06_gap_between_levels_at_gamma_ev": 2.431, "failures": [], "structure_from_the_learned_potential": {"cubic_cell_side_angstrom": 10.775, "positions_angstrom": {"Ga": [[9.195, 3.362, 2.168], [1.147, 1.791, 8.25], [3.763, 2.066, 10.084], [0.849, 2.643, 0.548], [7.44, 2.937, 4.564], [3.287, 7.813, 5.229], [0.187, 4.951, 8.122], [9.48, 1.013, 6.257], [6.291, 9.345, 10.124], [10.0, 5.54, 10.767], [0.708, 7.832, 7.407], [2.999, 5.853, 2.803], [1.586, 3.303, 3.435]], "In": [[4.948, 6.999, 8.125], [5.835, 6.232, 4.709], [8.079, 5.406, 7.237], [6.571, 4.342, 10.162], [9.056, 8.204, 9.07], [2.853, 5.176, 10.567], [8.662, 1.271, 9.184], [10.253, 0.795, 3.459], [0.92, 10.02, 10.049], [10.772, 5.33, 4.927], [5.908, 1.159, 1.625], [0.692, 8.228, 2.703], [2.751, 0.416, 2.435]], "O": [[10.118, 3.739, 0.612], [3.288, 0.289, 6.009], [2.853, 9.276, 9.52], [5.802, 2.584, 3.663], [4.888, 4.884, 0.607], [9.312, 5.969, 8.937], [1.477, 3.575, 7.759], [2.019, 4.525, 2.092], [1.914, 4.494, 4.946], [8.213, 0.186, 7.442], [10.495, 3.726, 3.522], [7.102, 8.605, 8.477], [6.728, 2.978, 1.063], [1.178, 6.115, 6.96], [4.208, 3.292, 6.375], [7.509, 6.787, 5.752], [10.1, 1.887, 7.776], [5.877, 1.263, 6.389], [9.552, 10.222, 10.062], [7.868, 4.128, 3.201], [4.79, 8.023, 4.148], [5.085, 3.012, 9.293], [1.075, 1.762, 2.165], [8.081, 5.442, 0.48], [4.467, 5.028, 3.605], [7.037, 9.52, 5.313], [0.377, 8.185, 9.178], [1.995, 8.625, 6.302], [7.857, 8.304, 3.281], [5.112, 7.843, 10.036], [6.473, 6.253, 2.621], [7.629, 3.059, 8.685], [5.26, 9.352, 1.373], [2.898, 6.835, 1.136], [9.173, 1.525, 1.791], [6.266, 5.341, 8.256], [0.446, 1.458, 5.252], [5.349, 10.595, 8.803], [9.664, 7.957, 6.975], [2.438, 3.182, 10.614], [3.006, 1.353, 8.601], [7.142, 0.301, 10.644], [2.947, 2.097, 3.774], [7.262, 10.742, 2.607], [6.886, 4.004, 5.964], [0.822, 5.331, 9.853], [10.114, 9.787, 2.261], [1.227, 10.641, 7.699], [2.2, 7.155, 3.821], [4.699, 0.154, 3.537], [1.618, 9.972, 3.755], [7.852, 8.487, 0.372], [4.101, 6.317, 6.102], [4.661, 8.839, 6.979], [1.981, 9.497, 1.195], [0.606, 1.338, 10.04], [4.024, 1.055, 0.816], [10.115, 6.9, 1.367], [3.45, 5.592, 8.569], [9.974, 10.061, 5.268], [9.825, 4.583, 6.618], [8.6, 1.607, 4.761], [10.205, 7.208, 4.227]], "Sn": [[8.791, 8.345, 5.171], [3.655, 8.536, 0.475], [6.452, 10.087, 7.133], [4.422, 1.682, 4.981], [2.829, 4.747, 6.766], [5.864, 4.329, 2.3], [3.475, 10.306, 7.921], [8.11, 6.996, 1.764], [5.914, 3.036, 7.496], [6.044, 9.389, 3.437], [8.613, 10.362, 1.122], [1.333, 10.489, 5.649]]}}, "structure_relaxed_by_dft": {"cubic_cell_side_angstrom": 10.775, "positions_angstrom": {"Ga": [[9.176, 3.365, 2.154], [1.15, 1.793, 8.258], [3.772, 2.057, 10.083], [0.862, 2.658, 0.565], [7.439, 2.94, 4.562], [3.292, 7.818, 5.227], [0.187, 4.946, 8.118], [9.49, 1.016, 6.267], [6.284, 9.345, 10.133], [10.0, 5.546, 10.762], [0.709, 7.835, 7.412], [2.983, 5.827, 2.808], [1.573, 3.282, 3.454]], "In": [[4.955, 7.004, 8.12], [5.838, 6.224, 4.709], [8.081, 5.413, 7.238], [6.574, 4.348, 10.156], [9.051, 8.213, 9.071], [2.862, 5.18, 10.553], [8.662, 1.283, 9.193], [10.24, 0.805, 3.458], [0.916, 10.021, 10.058], [10.77, 5.332, 4.927], [5.92, 1.167, 1.622], [0.69, 8.227, 2.707], [2.755, 0.409, 2.439]], "O": [[10.114, 3.738, 0.598], [3.287, 0.299, 6.015], [2.852, 9.281, 9.522], [5.802, 2.573, 3.656], [4.885, 4.871, 0.605], [9.31, 5.985, 8.936], [1.486, 3.573, 7.754], [1.995, 4.498, 2.087], [1.915, 4.496, 4.939], [8.218, 0.185, 7.458], [10.473, 3.718, 3.528], [7.094, 8.603, 8.476], [6.747, 2.985, 1.059], [1.178, 6.115, 6.948], [4.211, 3.292, 6.373], [7.511, 6.795, 5.754], [10.099, 1.906, 7.789], [5.886, 1.265, 6.395], [9.551, 10.227, 10.06], [7.86, 4.149, 3.202], [4.799, 8.02, 4.144], [5.098, 3.006, 9.292], [1.067, 1.742, 2.177], [8.075, 5.446, 0.478], [4.467, 5.012, 3.606], [7.037, 9.524, 5.317], [0.375, 8.186, 9.19], [2.004, 8.633, 6.311], [7.855, 8.304, 3.284], [5.103, 7.835, 10.037], [6.461, 6.262, 2.613], [7.639, 3.072, 8.671], [5.261, 9.343, 1.376], [2.897, 6.826, 1.141], [9.159, 1.521, 1.777], [6.265, 5.347, 8.253], [0.461, 1.468, 5.251], [5.344, 10.6, 8.805], [9.661, 7.977, 6.98], [2.451, 3.185, 10.608], [3.012, 1.351, 8.591], [7.138, 0.305, 10.643], [2.958, 2.093, 3.772], [7.266, 10.741, 2.605], [6.88, 4.019, 5.958], [0.83, 5.333, 9.851], [10.117, 9.789, 2.268], [1.214, 10.641, 7.698], [2.193, 7.147, 3.825], [4.7, 0.142, 3.552], [1.643, 9.951, 3.763], [7.854, 8.486, 0.376], [4.106, 6.314, 6.096], [4.657, 8.842, 6.972], [1.98, 9.488, 1.199], [0.621, 1.336, 10.054], [4.029, 1.048, 0.825], [10.113, 6.9, 1.374], [3.455, 5.598, 8.561], [9.981, 10.065, 5.266], [9.819, 4.582, 6.613], [8.599, 1.603, 4.763], [10.201, 7.213, 4.227]], "Sn": [[8.789, 8.352, 5.172], [3.652, 8.527, 0.476], [6.455, 10.089, 7.138], [4.427, 1.678, 4.983], [2.833, 4.749, 6.76], [5.865, 4.333, 2.295], [3.475, 10.301, 7.92], [8.105, 6.998, 1.766], [5.918, 3.04, 7.491], [6.049, 9.391, 3.438], [8.618, 10.361, 1.122], [1.337, 10.491, 5.645]]}}, "run_times": ["r²SCAN response to a field in our DFT code, 4 runs (101 atoms): 26 to 36 s each on one H100."]}